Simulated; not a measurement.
{"formula": "KLaTe2", "space_group": "R-3m", "property": "relaxed structure and formation energy", "method": {"name": "r²SCAN+rVV10", "program": "dft", "known_error": "On compounds with a large volume per atom in our tests, it missed measured formation enthalpies by 0.06 eV per atom and volumes by 1.7% on average. Its competing phases and elements may have used one too. Put on one zero, their energies agreed within 0.13 meV per atom in nine of ten, but about one magnetic run in fifty ended in another state."}, "notes": ["A learned potential took the relaxation's first steps, and DFT finished it. No distortion of lower symmetry was looked for, except any that an order of spins or orbitals brings, so the crystal may be unstable against one.", "The values with spin–orbit coupling rest on a further run, with no atom moved. All the others leave it out.", "The hull is built from a list of measured and predicted phases of these elements, in the same method. Most of those were relaxed by a learned potential and then loosely by DFT, which in a few left the potential's cell as it was.", "The formation energy is relative to bcc K, double hcp La and trigonal Te.", "Our list of phases has no other structure of this formula, so none was compared.", "The gap in r²SCAN+rVV10 is typically 20 to 30% too narrow, by our tests.", "With spin–orbit coupling a gap in r²SCAN+rVV10 is usually too narrow, so it needn't be nearer the real one than the gap without."], "structure": {"cell": {"a": 4.686, "c": 24.219}, "sites": [["K", "3a", 0, 0, 0], ["La", "3b", 0, 0, 0.5], ["Te", "6c", 0, 0, 0.2402]], "relaxed_in": "r²SCAN+rVV10", "before_relaxation": {"source": "a measured one from the Crystallography Open Database", "space_group": "R-3m", "cell": {"a": 4.666, "c": 24.411}, "sites": [["K", "3a", 0, 0, 0], ["La", "3b", 0, 0, 0.5], ["Te", "6c", 0, 0, 0.2398]]}}, "values": {"formation_energy_eV_per_atom": -1.745, "energy_above_hull_meV_per_atom": 0, "cohesive_energy_eV_per_atom": 4.28, "band_gap_eV": 1.91, "gap_is_direct": false, "least_direct_gap_eV": 2.43, "density_g_per_cm3": 4.69, "volume_Å3_per_atom": 38.37, "magnetic_order": "none", "formation_energy_with_spin_orbit_eV_per_atom": -1.739, "band_gap_with_spin_orbit_eV": 1.66, "least_direct_gap_with_spin_orbit_eV": 2.22, "dimensions_of_bonding": 3, "is_polar": false, "nearest_neighbours_Å": {"La–Te": 3.24, "K–Te": 3.52}, "neighbours": {"K": "6 Te at 3.52 Å [KTe₆ octahedron, angles 83 to 97°]", "La": "6 Te at 3.24 Å [LaTe₆ octahedron]", "Te": "3 La at 3.24 Å and 3 K at 3.52 Å"}, "lowest_mixture_of_other_formulas": [{"formula": "KLa5Te8", "space_group": "I-4", "share_of_atoms": 0.7, "formation_energy_eV_per_atom": -1.848, "structure_is_from": "Alexandria"}, {"formula": "K2Te", "space_group": "Fm-3m", "share_of_atoms": 0.3, "formation_energy_eV_per_atom": -1.205, "structure_is_from": "the Materials Project"}], "energy_above_that_mixture_meV_per_atom": -90}, "measured": ["Measured at an unlisted temperature: a = 4.666 Å and c = 24.411 Å (Stöwe et al., Zeitschrift für anorganische und allgemeine Chemie 629, 1925, 2003; COD 1533749). The relaxed volume is 0.1% larger. In the measured cell, the relaxed fractional coordinates put every atom within 0.01 Å of its measured place.", "Measured: volume 38.36 Å³/atom (diffraction)."], "notes_on_the_results": {"notes": ["Through its 6 Te, La shares edges with 6 La. That count leaves out K.", "The relaxed crystal is itself among the listed phases, one from the Materials Project, and the Materials Project or the COD lists a sample in its space group.", "No moments survive from a start with parallel spins.", "The band gap is indirect, from Γ to the zone-boundary point k = (0, 0.5, 1). The least direct gap lies at the zone-boundary point k = (0, 0.5, 1). Here k is in the reciprocal axes of the conventional cell."]}, "run_times": {"relaxation_and_ground_state": ["r²SCAN+rVV10 single point, 2 runs (4 atoms): 5 s (49 k-points) and 7 s (64 k-points, spin-polarised) on 4 vCPUs (AMD EPYC).", "r²SCAN+rVV10 relaxation, 2 runs (4 atoms): 9 s (64 k-points, 5 steps) and 9 s (256 k-points, 2 steps) on 4 vCPUs (AMD EPYC).", "r²SCAN+rVV10 single point with band energies, 2 runs (4 atoms, 64 k-points): 6 s (bands at 13 k-points) and 8 s (bands at 48 k-points) on 4 vCPUs (AMD EPYC).", "r²SCAN+rVV10+SOC single point with band energies (4 atoms, 49 k-points, bands at 9 k-points): 9 s on 4 vCPUs (AMD EPYC).", "r²SCAN+rVV10+SOC single point with band energies (4 atoms, 49 k-points, with a search for the band edges over many further k-points): 8 s on 16 vCPUs (AMD EPYC).", "Together these used 5.7 vCPU-minutes."]}}